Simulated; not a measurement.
{"formula": "V6GaSb", "space_group": "Pm-3", "property": "plasma frequency and Fermi velocity", "method": {"name": "r²SCAN", "program": "The DFT code and BoltzTraP2 26.3.1", "known_error": "In our tests on 28 metals, its plasma frequencies missed the measured ones by 13% in the median and were mostly too high, most of all in the magnets Fe and FeSn, at 1.7 and 2.6 times the measured."}, "notes": ["BoltzTraP2 interpolated the bands from 399 irreducible k-points. The sums over the Fermi surface are at 300 K, without spin–orbit coupling, averaged over magnetic domains. The plasma frequency is Drude's, unscreened. All electrons are taken to have one mean free path λ, which isn't calculated. Correlations that make electrons heavier are left out.", "These are the figures of the magnetic order that is given, and can change much with that order.", "The remaining notes are on the crystal's structure and ground state.", "r²SCAN can give a metal moments that are too large, or that the real one lacks, and can choose the wrong order."], "caution": "The crystal's structure or ground state is in some doubt; see the notes after the results.", "structure": {"cell": {"a": 4.845}, "sites": [["V", "6f", 0.2419, 0, 0.5], ["Ga", "1a", 0, 0, 0], ["Sb", "1b", 0.5, 0.5, 0.5]], "relaxed_in": "r²SCAN", "starting_structure": "a calculated one from the Materials Project"}, "values": {"plasma_frequency_eV": 2.65, "rms_fermi_velocity_1e5_m_per_s": 1.75, "resistivity_times_mean_free_path_1e-16_ohm_m2": 13.3, "spin_polarisation_of_current_percent": -13}, "ground_state": {"method": "r²SCAN", "program": "dft", "energy_above_hull_meV_per_atom": 47, "magnetic_order": "ferrimagnetic"}, "notes_on_the_results": {"notes": ["The mean plasma frequency is 1.75 eV for the majority spin and 2.00 eV for the minority spin, which add in squares. In these sums the two spins have 0.41 and 0.84 states per eV and atom, with root-mean-square velocities of 2.02 and 1.61 × 10⁵ m/s. With one relaxation time, the current's spin polarisation is 13%, in favour of the minority spin.", "The remaining notes are on the crystal's structure and ground state.", "In its magnetic order, a distortion strains the crystal by up to 0.5% and shifts atoms by up to 0.02 Å, which is averaged out in the structure that is given."]}, "run_times": {"this_property": ["r²SCAN single point with band energies, 5 runs (16 atoms, 432 k-points, spin-polarised): from 37 s (bands at 63 k-points) to 72 s (bands at 399 k-points) on 16 vCPUs (AMD EPYC), summing to 4.8 min.", "BoltzTraP2, band interpolation and Boltzmann transport, 3 runs (16 atoms, 32 bands): from 5 s (63 irreducible k-points) to 7 s (399 irreducible k-points) on 4 vCPUs (AMD EPYC), summing to 18 s.", "Together these used 78 vCPU-minutes."]}}